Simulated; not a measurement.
{"conductor": "Mo (bcc)", "grain_boundary": "asymmetric 61.9° boundary (1 -5 5)/(-7 -1 1) (Σ17)", "guest": "C", "series": ["One C atom in each repeat of the asymmetric 61.9° boundary (1 -5 5)/(-7 -1 1) (Σ17) of Mo (bcc)"], "method_of_the_energies": "Plane-wave PAW DFT in our DFT code, at 0 K, without vibrations or spin–orbit coupling. The periodic cell has 276 atoms, and two boundaries about 15 Å apart, which an inversion makes alike. r²SCAN relaxed its atoms (to 0.015 eV/Å, on a coarser mesh, and without the program's test for saddles) and its third vector. The energies are single points on a mesh of 14 k-points in the whole zone, in a single layer along the normal, with a Gaussian smearing of 0.15 eV extrapolated to none, and with the search for lower electronic states on. Those in PBEsol and RPBE are on r²SCAN's structures, scaled evenly to each method's own bulk volume. The plane waves fade out smoothly around 540 eV in r²SCAN, 510 eV in PBEsol and 510 eV in RPBE. The segregation energy is the cost of moving the guest to the boundary from the perfect crystal, so a negative one favours the boundary. In the perfect crystal the guest has the lowest of 2 forms that r²SCAN relaxed, in holes that a learned potential proposed or in an atom's place. That cell is fixed, and has 144 sites and 64 k-points. Any of the host's atoms that are gained or lost count at the bulk's energy. The clean boundary has the same cutoffs and k-points.", "method_of_the_resistance": "Landauer transmission at zero bias between two semi-infinite perfect crystals, from plane-wave PAW DFT in our DFT code, in r²SCAN, PBEsol and LAK (the meta-GGA of Lebeda, Aschebrock and Kümmel), all on one structure. The junction's potential comes from a slab of 411 atoms, with about 15 Å or more of each crystal, k-points that span 38 Å or more, a Gaussian smearing of 0.1 eV and no search for lower electronic states. Each crystal's potential comes from a bulk run of its own. The plane waves fade out smoothly around 540 eV in r²SCAN, 510 eV in PBEsol and 570 eV in LAK. The conductance per area, G, is averaged over the electrons' energies at 300 K, with the atoms at rest, and is summed over 38 inequivalent k-points in r²SCAN, on a fixed mesh of 12×6. With G₁ and G₂ the perfect crystals' ballistic conductances, the specific resistance is 1/G − (1/G₁ + 1/G₂)/2, a formula that takes the arriving electrons' directions to be randomised. 1 fΩ m² is 10⁻¹⁵ Ω m². The junction is one boundary of the periodic cell, cut midway to the next on each side, and not relaxed again. The program's second, refined self-consistent run was left out.", "structure_found_by": "The clean boundary is the lowest that r²SCAN relaxed after a search on learned potentials. The learned potential PET-MAD relaxed one C atom in each of 236 of the boundary's holes, which gave 64 unlike sites that lie within 4 Å of its plane and beside a disturbed atom. This series takes that potential's three lowest, and others spread evenly over its ranks. This one was number 54 from the lowest, and r²SCAN relaxed it, with no annealing. The guests repeat with the cell.", "tests": "For three lone O and C atoms at such boundaries in Ru and Cu, finer meshes at the boundary changed the segregation energy by at most 0.025 eV (2.5%). A finer sum over k-points, with 15 Å of each crystal in place of 11, changed the added resistance by at most 3% of itself. Thicker grains weren't tested with a guest. Without one, grains about 1.7 times as thick changed the resistance by 7% in MoSi2, by 4% in Cu and by under 2% in seven other conductors. On 15 ordered grain boundaries in 11 conductors, 25 Å of each crystal in the slab changed the resistance by at most 0.5%. As a second code, SIESTA with TBtrans repeated 21 of our smaller general boundaries and faults in PBEsol, on the same structures and by the same formula. Of those, 9 had guests, and all were drawn at random. Our DFT code's whole resistance differed from SIESTA's by a median 0.9%, and by at most 19%.", "lab_check": "We found no usable measurement of what a known amount of an impurity adds to a boundary's resistance. On elemental metals' clean boundaries this method missed its lab check, as in earlier studies, since real polycrystals resisted up to several times as much. These energies haven't been compared with measurements.", "geometry": {"chosen": "At random, from the boundaries with unlike planes on the two sides that fit a small periodic cell, are turned by over 15° and lie over 10° from a symmetric one, leaving out those near Σ3 to Σ11. It stands for a general boundary, but isn't a draw from a real film's.", "lower grain": {"plane": "(1 -5 5)", "along_x": "[0 -1 -1]"}, "upper grain": {"plane": "(-7 -1 1)", "along_x": "[0 -1 -1]"}, "disorientation_deg": 61.9, "that_smallest_equivalent_rotation's_axis_from_the_boundary's_normal_deg": 37, "sigma": 17, "largest_strain_of_either_grain_in_the_plane_percent": 0.0, "r²SCAN_lattice_constants_A": [3.151, 3.151, 3.151]}, "guests_per_nm2": 0.71, "segregation_energy_eV": {"r²SCAN": -0.07, "PBEsol": -0.15, "RPBE": -0.04}, "resistance": {"r²SCAN": {"specific_resistance_fOhm_m2": 0.983, "conductance_per_fOhm_m2": 0.551, "perfect_crystal's_ballistic_conductance_per_fOhm_m2": {"lower grain": 1.17, "upper grain": 1.24}, "percent_of_channels_reflected": {"lower grain": 52.9, "upper grain": 55.5}, "percent_that_must_reflect_for_want_of_a_channel_at_the_same_wavevector_of_this_cell": {"lower grain": 4.0, "upper grain": 9.0}, "change_in_the_resistance_on_every_other_k_point_percent": -0.3}, "PBEsol": {"specific_resistance_fOhm_m2": 0.94, "conductance_per_fOhm_m2": 0.5734, "perfect_crystal's_ballistic_conductance_per_fOhm_m2": {"lower grain": 1.21, "upper grain": 1.28}, "percent_of_channels_reflected": {"lower grain": 52.7, "upper grain": 55.1}, "percent_that_must_reflect_for_want_of_a_channel_at_the_same_wavevector_of_this_cell": {"lower grain": 4.0, "upper grain": 9.0}, "change_in_the_resistance_on_every_other_k_point_percent": -0.3}, "LAK": {"specific_resistance_fOhm_m2": 1.04, "conductance_per_fOhm_m2": 0.5254, "perfect_crystal's_ballistic_conductance_per_fOhm_m2": {"lower grain": 1.13, "upper grain": 1.2}, "percent_of_channels_reflected": {"lower grain": 53.5, "upper grain": 56.2}, "percent_that_must_reflect_for_want_of_a_channel_at_the_same_wavevector_of_this_cell": {"lower grain": 4.0, "upper grain": 10.0}, "change_in_the_resistance_on_every_other_k_point_percent": 0.7}}, "its_range_across_methods_as_percent_of_their_mean": 10.6, "resistivity_that_one_such_boundary_across_a_line_every_10_nm_would_add_uOhm_cm": {"r²SCAN": 9.83, "PBEsol": 9.4, "LAK": 10.4}, "the_clean_boundary": {"r²SCAN_energy_J_m2": 1.98, "specific_resistance_fOhm_m2": {"r²SCAN": 0.952, "PBEsol": 0.899, "LAK": 1.02}}, "added_resistance": {"fOhm_m2": {"r²SCAN": 0.031, "PBEsol": 0.041, "LAK": 0.02}, "as_percent_of_the_clean": {"r²SCAN": 3.3, "PBEsol": 4.6, "LAK": 1.9}, "agreement": "Every method has the resistance rise.", "fOhm_m2_on_every_other_k_point": {"r²SCAN": 0.027, "PBEsol": 0.041, "LAK": 0.013}}, "the_boundary": {"about": "In r²SCAN, against the perfect crystal with as many atoms. An atom is disturbed if its dozen or so nearest neighbours lie, as a root mean square, over 0.27 Å from their places on either side. Those counts, the distances and the holes are of the host's atoms alone. A guest's neighbours reach to 1.25 times its shortest bond to another element, allowing for the atoms' sizes.", "guests": [{"height_over_the_boundary's_plane_A": 0.3, "neighbours_A": [["Mo", 2.06], ["Mo", 2.1], ["Mo", 2.27], ["Mo", 2.28], ["Mo", 2.29], ["Mo", 2.42], ["Mo", 2.44]], "Voronoi_volume_A3": 10.9, "Bader_charge_e": -1.47}], "the_guest_in_the_bulk": {"sort": "an added atom", "neighbours_A": [["Mo", 1.95], ["Mo", 1.95], ["Mo", 2.18], ["Mo", 2.18], ["Mo", 2.18], ["Mo", 2.18]], "Voronoi_volume_A3": 9.2, "Bader_charge_e": -1.56}, "farthest_that_a_host_atom_moved_A": 0.9, "with_the_guests": {"repeat's_area_A2": 141.8, "excess_volume_A3_per_A2": 0.29, "disturbed_atoms_per_nm2": 30.3, "thickness_of_their_layer_A": 4.8, "change_in_pairs_within_3.8_A_per_nm2": {"Mo–Mo": -12.7}, "shortest_distances_A": {"Mo–Mo": {"here": 2.44, "in_the_bulk": 2.73}}, "roomiest_hole's_distance_to_its_atoms_A": {"here": 2.22, "in_the_bulk": 1.76}}, "clean": {"repeat's_area_A2": 141.8, "excess_volume_A3_per_A2": 0.24, "disturbed_atoms_per_nm2": 29.6, "thickness_of_their_layer_A": 5.2, "change_in_pairs_within_3.8_A_per_nm2": {"Mo–Mo": -5.6}, "shortest_distances_A": {"Mo–Mo": {"here": 2.39, "in_the_bulk": 2.73}}, "roomiest_hole's_distance_to_its_atoms_A": {"here": 2.19, "in_the_bulk": 1.76}}}, "structure": {"repeat_in_the_plane_A": [[8.9117, 0.0, 0.0], [2.2279, 15.9106, 0.0]], "lower_crystal": {"fills_the_heights_below_A": -0.11, "vectors_A": [[-4.4558, 0.0, 0.0], [-2.2279, -15.9106, 0.0], [2.2279, 1.5599, 0.2206]], "atoms_A": [["Mo", 7.798, 7.955, 0.0]]}, "atoms_between_A": [["Mo", 7.799, 7.953, 0.0], ["Mo", 3.341, 7.957, 0.0], ["Mo", 10.024, 9.505, 0.2], ["Mo", 5.571, 9.505, 0.201], ["Mo", 3.342, 11.058, 0.401], ["Mo", 7.796, 11.056, 0.401], ["Mo", 5.567, 12.615, 0.619], ["Mo", 10.025, 12.616, 0.621], ["Mo", 3.338, 14.181, 0.846], ["Mo", 7.797, 14.178, 0.846], ["Mo", 10.02, 15.762, 1.079], ["Mo", 5.565, 15.76, 1.081], ["Mo", 1.109, 1.431, 1.321], ["Mo", 5.567, 1.43, 1.321], ["Mo", 3.342, 2.996, 1.569], ["Mo", 7.8, 2.998, 1.572], ["Mo", 1.116, 4.548, 1.822], ["Mo", 5.574, 4.547, 1.824], ["Mo", 7.802, 6.087, 2.054], ["Mo", 3.347, 6.084, 2.055], ["Mo", 5.577, 7.632, 2.255], ["Mo", 1.118, 7.631, 2.257], ["Mo", 3.347, 9.182, 2.422], ["Mo", 7.805, 9.184, 2.428], ["Mo", 10.028, 10.736, 2.618], ["Mo", 5.576, 10.738, 2.62], ["Mo", 7.794, 12.296, 2.827], ["Mo", 3.342, 12.295, 2.828], ["Mo", 5.564, 13.87, 3.013], ["Mo", 10.015, 13.868, 3.017], ["Mo", 3.319, 15.459, 3.227], ["Mo", 7.784, 15.456, 3.228], ["Mo", 3.327, 1.134, 3.479], ["Mo", 7.78, 1.131, 3.483], ["Mo", 5.569, 2.701, 3.774], ["Mo", 1.112, 2.703, 3.776], ["Mo", 3.352, 4.25, 4.069], ["Mo", 7.805, 4.243, 4.075], ["Mo", 1.128, 5.778, 4.345], ["Mo", 5.586, 5.775, 4.349], ["Mo", 3.356, 7.306, 4.492], ["Mo", 7.814, 7.303, 4.5], ["Mo", 5.582, 8.868, 4.646], ["Mo", 10.036, 8.873, 4.659], ["Mo", 3.352, 10.446, 4.82], ["Mo", 7.815, 10.45, 4.836], ["Mo", 10.021, 11.992, 5.037], ["Mo", 5.585, 11.994, 5.045], ["Mo", 3.334, 13.555, 5.162], ["Mo", 7.778, 13.554, 5.178], ["Mo", 5.53, 15.148, 5.328], ["Mo", 9.976, 15.138, 5.358], ["Mo", 1.071, 0.824, 5.602], ["Mo", 5.539, 0.819, 5.606], ["Mo", 3.345, 2.399, 5.955], ["Mo", 7.792, 2.386, 5.964], ["Mo", 1.136, 3.909, 6.345], ["Mo", 5.596, 3.9, 6.351], ["Mo", 7.836, 5.456, 6.676], ["Mo", 3.372, 5.457, 6.678], ["Mo", 3.366, 8.501, 6.714], ["Mo", 7.814, 8.515, 6.718], ["Mo", 5.599, 6.964, 6.915], ["Mo", 1.141, 6.976, 6.917], ["Mo", 5.606, 10.112, 7.03], ["Mo", 10.074, 10.144, 7.074], ["Mo", 3.37, 11.724, 7.265], ["Mo", 10.087, 13.328, 7.328], ["Mo", 5.472, 13.341, 7.359], ["Mo", 7.857, 11.811, 7.402], ["Mo", 3.297, 14.907, 7.443], ["Mo", 7.648, 14.796, 7.447], ["Mo", 3.28, 0.429, 7.638], ["Mo", 7.718, 0.351, 7.69], ["Mo", 1.103, 1.89, 8.107], ["Mo", 5.573, 1.837, 8.118], ["Mo", 7.856, 3.397, 8.57], ["Mo", 3.409, 3.409, 8.576], ["Mo", 7.928, 9.564, 8.915], ["Mo", 3.439, 9.545, 8.922], ["Mo", 5.671, 5.01, 8.93], ["Mo", 1.215, 5.014, 8.94], ["C", 6.98, 13.093, 9.064], ["Mo", 5.593, 11.531, 9.245], ["Mo", 10.191, 11.677, 9.302], ["Mo", 7.929, 6.904, 9.473], ["Mo", 3.464, 6.9, 9.482], ["Mo", 8.624, 14.213, 9.617], ["Mo", 3.494, 13.829, 9.661], ["Mo", 3.594, 0.465, 10.095], ["Mo", 8.074, 0.536, 10.12], ["Mo", 5.714, 9.135, 10.235], ["Mo", 10.16, 9.193, 10.245], ["Mo", 5.752, 2.618, 10.529], ["Mo", 1.289, 2.614, 10.534], ["Mo", 7.965, 11.543, 10.637], ["Mo", 3.504, 11.447, 10.755], ["Mo", 3.501, 4.695, 10.891], ["Mo", 7.963, 4.701, 10.893], ["Mo", 5.869, 13.745, 10.94], ["Mo", 1.274, 6.793, 11.215], ["Mo", 5.739, 6.78, 11.221], ["Mo", 10.333, 13.671, 11.274], ["Mo", 1.377, -0.003, 11.523], ["Mo", 5.817, 0.069, 11.562], ["Mo", 7.968, 8.963, 11.789], ["Mo", 3.512, 8.933, 11.802], ["Mo", 3.542, 2.227, 11.975], ["Mo", 8.016, 2.244, 12.013], ["Mo", 5.76, 11.173, 12.214], ["Mo", 10.209, 11.129, 12.268], ["Mo", 5.759, 4.39, 12.392], ["Mo", 1.309, 4.393, 12.397], ["Mo", 8.018, 13.402, 12.65], ["Mo", 3.584, 13.375, 12.705], ["Mo", 7.985, 6.528, 12.8], ["Mo", 3.529, 6.527, 12.803], ["Mo", 5.785, 15.573, 13.087], ["Mo", 10.255, 15.603, 13.137], ["Mo", 5.76, 8.684, 13.302], ["Mo", 1.296, 8.676, 13.308], ["Mo", 5.773, 1.869, 13.538], ["Mo", 1.327, 1.856, 13.548], ["Mo", 7.99, 10.882, 13.724], ["Mo", 3.545, 10.87, 13.768], ["Mo", 3.539, 4.047, 13.971], ["Mo", 8.001, 4.051, 13.985], ["Mo", 5.784, 13.088, 14.143], ["Mo", 10.229, 13.07, 14.229], ["Mo", 5.769, 6.229, 14.388], ["Mo", 1.31, 6.227, 14.394], ["Mo", 8.004, 15.276, 14.607], ["Mo", 3.555, 15.27, 14.616], ["Mo", 7.99, 8.387, 14.867], ["Mo", 3.54, 8.384, 14.873], ["Mo", 3.545, 1.553, 15.042], ["Mo", 8.008, 1.556, 15.072], ["Mo", 5.766, 10.569, 15.301], ["Mo", 10.222, 10.561, 15.318]], "upper_crystal": {"fills_the_heights_above_A": 15.399, "vectors_A": [[-4.4558, 0.0, 0.0], [2.228, -15.9106, 0.0], [0.0, -6.8634, 0.2206]], "atoms_A": [["Mo", 10.229, 10.587, 15.289]]}}, "run_times": ["relaxations of the guest in the boundary's holes, on the learned potential PET-MAD (276 atoms): 511 s on 32 vCPUs (Intel Xeon).", "r²SCAN relaxation of the boundary with its guest, in our DFT code (276 atoms): 30 s on one H200.", "r²SCAN single points of the grains' perfect crystals, in our DFT code (1 atoms): 9 s on one H200.", "r²SCAN relaxation of the clean boundary, in our DFT code (274 atoms): 12 s on one H200.", "relaxations of the guest in the perfect crystal's holes, on the learned potential PET-MAD (145 atoms): 44 s on 32 vCPUs (AMD EPYC).", "r²SCAN relaxation of the guest in the perfect crystal, in our DFT code, 2 runs (144 to 145 atoms): 14 to 24 s each on one H200.", "r²SCAN single point of the perfect supercell, in our DFT code, 2 runs (144 atoms): 8 to 79 s each on one H200.", "r²SCAN single point of the guest in the perfect crystal, in our DFT code (145 atoms): 89 s on one H200.", "PBEsol relaxation of the bulk, in our DFT code (1 atoms): 7 s on 16 vCPUs (AMD EPYC).", "PBEsol single point of the guest in the perfect crystal, in our DFT code (145 atoms): 55 s on one H200.", "PBEsol single point of the perfect supercell, in our DFT code (144 atoms): 38 s on one H200.", "RPBE relaxation of the bulk, in our DFT code (1 atoms): 9 s on 16 vCPUs (AMD EPYC).", "RPBE single point of the guest in the perfect crystal, in our DFT code (145 atoms): 60 s on one H100.", "RPBE single point of the perfect supercell, in our DFT code (144 atoms): 38 s on one H200.", "r²SCAN single point of the bicrystal with its guests, in our DFT code (276 atoms): 171 s on one H200.", "r²SCAN single points of the grains' perfect crystals, in our DFT code (1 atoms): 15 s on one H100.", "PBEsol single point of the bicrystal with its guests, in our DFT code (276 atoms): 80 s on one H200.", "PBEsol single points of the grains' perfect crystals, in our DFT code (1 atoms): 26 s on one H200.", "RPBE single point of the bicrystal with its guests, in our DFT code (276 atoms): 91 s on one H200.", "RPBE single points of the grains' perfect crystals, in our DFT code (1 atoms): 10 s on one H200.", "r²SCAN single point of the bicrystal, in our DFT code (274 atoms): 152 s on one H200.", "PBEsol single point of the bicrystal, in our DFT code (274 atoms): 77 s on one H200.", "RPBE single point of the bicrystal, in our DFT code (274 atoms): 82 s on one H200.", "r²SCAN transmission in our DFT code (411 atoms): 904 s on one H100.", "PBEsol transmission in our DFT code, 2 runs (410 to 411 atoms): 430 to 460 s each on one H200.", "LAK transmission in our DFT code, 2 runs (410 to 411 atoms): 513 to 533 s each on one H200.", "r²SCAN transmission in our DFT code (410 atoms): 498 s on one H200.", "r²SCAN relaxation of the boundary with its guests taken out again, in our DFT code (274 atoms): 30 s on one H200."]}